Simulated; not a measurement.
{"formula": "AgTe", "space_group": "Pnma", "property": "relaxed structure and ground state", "method": {"name": "r²SCAN0", "program": "dft", "in_general": "The crystal is relaxed with density functional theory in a plane-wave PAW code, using r²SCAN0, a hybrid of r²SCAN with a quarter of exact exchange, with spin. DFT starts from a learned potential's guess (PET-MAD or PET-OMat) where that lies near the starting structure, and from the starting structure too where the guess goes far. A few collinear magnetic orders are tried wherever a moment survives, and the relaxation keeps the starting symmetry unless such an order lowers it. All this is at 0 K, for perfectly ordered crystals, without zero-point energy, spin–orbit coupling, a Hubbard U or long-range dispersion forces. Here r²SCAN relaxes each crystal first and searches its magnetic orders. r²SCAN0 then relaxes it again on a coarser k-mesh, and its energy is corrected to the usual mesh by the change that r²SCAN shows between the two. In HSE06, where we tested it, that leaves an error of about 2 meV per atom in an insulator, and up to 20 in a metal. Where both functionals give a crystal no moments and a gap of over 0.15 eV, and r²SCAN shows that the coarser mesh displaces its structure, that is corrected in the same way.", "caveats": ["Here k is in the reciprocal axes of the conventional cell. r²SCAN0 is meant for wide gaps. In our tests, those that it put under 5 eV were 0.8 eV too wide on average.", "Spin–orbit coupling, which is left out, may narrow this gap. In our tests on 257 tellurides, pooled over methods from PBE and r²SCAN to hybrids and G₀W₀, it took 0.2 eV off the gap in the median, and up to 0.6."]}, "values": {"volume_Å3_per_atom": 26.8, "density_g_per_cm3": 7.29, "formation_energy_eV_per_atom": -0.163, "band_gap_eV": 1.63, "least_direct_gap_eV": 1.66, "magnetic_order": "none"}, "structure": {"cell": {"a": 20.345, "b": 8.951, "c": 4.71}, "sites": [["Ag", "4c", 0.05, 0.25, 0.167], ["Ag", "4c", 0.3434, 0.25, 0.2322], ["Ag", "8d", 0.0688, 0.0201, 0.6211], ["Te", "4c", 0.2345, 0.25, 0.8566], ["Te", "4c", 0.4686, 0.25, 0.8423], ["Te", "8d", 0.1555, 0.024, 0.082]], "relaxed_in": "r²SCAN0", "starting_structure": "a measured one from the Crystallography Open Database", "before_relaxation": {"space_group": "Pnma", "cell": {"a": 20.1, "b": 8.882, "c": 4.614}, "sites": [["Ag", "4c", 0.0513, 0.25, 0.1669], ["Ag", "4c", 0.3442, 0.25, 0.2433], ["Ag", "8d", 0.0656, 0.0201, 0.6499], ["Te", "4c", 0.2368, 0.25, 0.851], ["Te", "4c", 0.4664, 0.25, 0.8417], ["Te", "8d", 0.1578, 0.0228, 0.0999]]}}, "measured": ["Measured at an unlisted temperature: a = 20.100 Å, b = 8.882 Å and c = 4.614 Å (Bindi et al., American Mineralogist 89, 1043, 2004; COD 9003495). The relaxed volume is 4.1% larger. In the measured cell, the relaxed fractional coordinates put every atom within 0.15 Å of its measured place."], "notes_on_the_results": {"notes": ["Relaxed AgTe: space group Pnma, 32 atoms in the primitive cell, 26.80 Å³ per atom, 7.29 g/cm³", "Neighbours: Ag1 has 4 Te (1 at 2.84, 1 at 2.91 and 2 at 2.98 Å) and 6 Ag (2 at 2.99, 2 at 3.32 and 2 at 3.56 Å). Ag2 has 5 Te (4 at 2.83 to 3.14 and 1 at 3.68 Å) and 2 Ag at 3.05 Å [3 more Te at 3.84 to 3.92 Å]. Ag3 has 4 Te at 2.80 to 3.09 Å and 5 Ag at 2.99 to 3.56 Å. Te1 has 2 Te at 2.79 Å and 2 Ag at 2.83 and 3.68 Å. Te2 has 7 Ag at 2.84 to 3.14 Å. Te3 has 1 Te at 2.79 Å and 4 Ag at 2.80 to 3.09 Å.", "Formation energy: −0.163 eV per atom, from fcc Ag (space group Fm-3m) and trigonal Te (space group P3_121).", "Magnetism: no moments. No lower state with moments came from a search in r²SCAN, or from a start with high spins in r²SCAN0.", "r²SCAN had relaxed the crystal to 26.81 Å³ per atom.", "Band gap (r²SCAN0): 1.63 eV, indirect, from a point near k = (0, 0, 0.1) to Γ. At their nearest, the two edges' k-points lie 0.13 Å⁻¹ apart. The least direct gap is 1.66 eV, at Γ. Spin–orbit coupling, which is left out, may narrow this gap. In our tests on 257 tellurides, pooled over methods from PBE and r²SCAN to hybrids and G₀W₀, it took 0.2 eV off the gap in the median, and up to 0.6. On this structure r²SCAN's gap is 0.51 eV, and its least direct gap is 0.54 eV. Here k is in the reciprocal axes of the conventional cell. r²SCAN0 is meant for wide gaps. In our tests, those that it put under 5 eV were 0.8 eV too wide on average."]}, "run_times": {"this_calculation": ["The learned potential PET-MAD, first guess at the structure, which DFT may not use (32 atoms): 17 s on 4 vCPUs (Intel Xeon).", "r²SCAN single point, 3 runs (32 atoms): from 37 s (4 k-points) to 50 s (12 k-points, spin-polarised) on 4 vCPUs, summing to 2.1 min.", "r²SCAN single point, 4 runs (32 atoms): from 18 s (48 k-points) to 80 s (64 k-points) on 16 vCPUs, summing to 3.1 min.", "r²SCAN relaxation, 2 runs (32 atoms): 1.8 min (24 k-points, 9 steps) and 2.6 min (64 k-points, 10 steps) on 16 vCPUs (Intel Xeon).", "r²SCAN relaxation (32 atoms, 4 k-points, 7 steps): 1.9 min on 4 vCPUs (Intel Xeon).", "r²SCAN0 single point, 2 runs (32 atoms, 4 k-points): 44 s to 2.2 min each on 16 vCPUs.", "r²SCAN0 single point, 2 runs (32 atoms): 41 s (8 k-points) and 58 s (4 k-points, spin-polarised) on 32 vCPUs (AMD EPYC).", "r²SCAN0 single point (32 atoms, 4 k-points): 6.2 min on 16 vCPUs (Intel Xeon).", "r²SCAN0 single point (32 atoms, 4 k-points, spin-polarised): 7.4 min on 32 vCPUs (AMD EPYC).", "PBEsol+U single point (32 atoms, 6 k-points, spin-polarised): 24 s on 4 vCPUs (AMD EPYC).", "r²SCAN0 relaxation (32 atoms, 4 k-points, 8 steps): 7.3 min on 16 vCPUs (Intel Xeon).", "r²SCAN single point with band energies, 4 runs (32 atoms, 30 k-points): from 24 s (bands at 4 k-points) to 77 s (bands at 57 k-points) on 16 vCPUs (Intel Xeon), summing to 2.6 min.", "r²SCAN0 single point with band energies (32 atoms, 8 k-points, bands at 4 k-points): 84 s on 32 vCPUs (AMD EPYC).", "Together these used 13 vCPU-hours."]}}